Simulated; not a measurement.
{"formula": "Sr3Zn2Al3", "space_group": "Cmcm", "property": "Bader charges", "method": {"name": "r²SCAN, with Bader's analysis of the density", "program": "our DFT code", "known_error": "In our tests on over 100 crystals, our DFT code's and VASP's mean charges of an element differed by 0.01 e in the median, and by about 0.3 e at most, in perchlorates, where our DFT code's match a calculation with all the electrons."}, "notes": ["Sites are numbered by element in the order of the structure's list, and are given only where an element's atoms differ by 0.05 e or more.", "A Bader charge is not an oxidation state: in a salt it's usually smaller, and in an alloy it also counts how the atoms share the space.", "Our own script averages the atoms' charges, and gives any maximum of the density on a bond between two like atoms of a non-metal or metalloid to those atoms.", "Electrons between the atoms, as in an electride, count as an atom's unless the density has a maximum there."], "structure": {"cell": {"a": 4.253, "b": 11.976, "c": 16.848}, "sites": [["Sr", "4c", 0, 0.1618, 0.25], ["Sr", "8f", 0, 0.4593, 0.1053], ["Zn", "8f", 0, 0.2472, 0.6145], ["Al", "4c", 0, 0.8699, 0.25], ["Al", "8f", 0, 0.1872, 0.0328]], "relaxed_in": "r²SCAN", "starting_structure": "a calculated one from the Alexandria database"}, "values": {"mean_charges_e": {"Sr": 1.28, "Zn": -1.36, "Al": -0.38}, "charges_of_unlike_sites_e": {"Al1": -0.85, "Al2": -0.15}, "mean_basin_volumes_Å3": {"Sr": 22.2, "Zn": 28.9, "Al": 30.0}}, "ground_state": {"method": "r²SCAN", "program": "our DFT code", "energy_above_hull_meV_per_atom": 24, "magnetic_order": "none"}, "run_times": {"this_property": ["Our DFT code, r²SCAN single point with Bader charges (16 atoms, 216 k-points): 17 s on 16 vCPUs (AMD EPYC)."]}}